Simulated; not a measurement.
{"formula": "Y3AgCd3Ga2", "space_group": "P-62m", "property": "electric field gradients and quadrupole couplings", "method": {"name": "r²SCAN", "program": "dft", "known_error": "In our tests on 74 crystals, 83 quadrupole couplings of various elements lay typically 10% from the measured ones, and within 25% four times in five, though small ones can be far off."}, "notes": ["The gradients are for atoms at rest. Vzz is the tensor's principal value of largest size. A coupling is the size of eQVzz/h, for the isotope's tabulated quadrupole moment Q (Stone, IAEA, INDC(NDS)-0833, 2021)."], "caution": "Some of these results are doubtful; see the notes after them.", "values": {"sites": {"Y": {"Vzz_1e21_V_per_m2": -4.96, "asymmetry": 0.29}, "Ag": {"Vzz_1e21_V_per_m2": -0.55, "asymmetry": 0.0}, "Cd": {"Vzz_1e21_V_per_m2": 2.22, "asymmetry": 0.1}, "Ga": {"Vzz_1e21_V_per_m2": -6.55, "asymmetry": 0.0, "Vzz_axis": "along c", "isotope": "69Ga", "quadrupole_coupling_size_MHz": 27.1, "highest_NQR_line_MHz": 13.5}}}, "structure": {"cell": {"a": 7.318, "c": 4.331}, "sites": [["Y", "3f", 0.4197, 0, 0], ["Ag", "1a", 0, 0, 0], ["Cd", "3g", 0.7495, 0, 0.5], ["Ga", "2d", "1/3", "2/3", 0.5]], "relaxed_in": "r²SCAN", "starting_structure": "a calculated one from the Open Quantum Materials Database"}, "ground_state": {"method": "r²SCAN", "program": "dft", "energy_above_hull_meV_per_atom": 0, "magnetic_order": "none"}, "notes_on_the_results": {"notes": ["By Löwdin's projections, Ga's p orbital along the axis of Vzz holds 1.05 electrons, and the two across it 1.01 each on average. These counts move charge from anions to cations, so they compare only between sites with like neighbours, and to about 0.03 electron. In our tests an imbalance of under 0.2 electron followed the gradient poorly.", "At Y, Ag and Cd, a coarser mesh of k-points may change the gradient by up to a quarter, or by 0.04 × 10²¹ V/m² where it is small."]}, "run_times": {"this_property": ["r²SCAN single point with electric field gradients (9 atoms, 2,299 k-points): 47 s on 16 vCPUs (Intel Xeon).", "r²SCAN single point with electric field gradients (9 atoms, 1,215 k-points): 55 s on 4 vCPUs (Intel Xeon).", "r²SCAN single point (9 atoms, 588 k-points): 44 s on 4 vCPUs (Intel Xeon).", "Together these used 19 vCPU-minutes."]}}